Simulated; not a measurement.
{"what": "The passage of one Ni atom through monolayer 1H-WSe₂ with no defect, at 2% biaxial tension.", "series": ["Metals through monolayer 1H-WSe₂ with no defect, at 2% biaxial tension (the metal changes)", "Ni through monolayer 1H-WSe₂ with no defect, under biaxial tension (the strain changes)"], "method": "Plane-wave PAW DFT in our DFT code, with a smooth cutoff about 480 eV, Gaussian smearing of 0.01 eV, a dipole correction and a search for lower electronic states at each minimum and top. Structures, and every value that names no other method, are from r²SCAN+rVV10 on Γ alone, at its own lattice constant. The values of HSE06+rVV10, rev-vdW-DF2, RPBE are single points at those structures, and not their own minima or saddles. HSE06's rVV10 has our DFT code's own fitted damping. RPBE has no dispersion. Each value under energies includes the change that r²SCAN+rVV10 gave on a Γ-centred 3×3 k-mesh. The periodic cell is neutral, with one guest, and the sheet free-standing, with no substrate, metal film or field. Energies are static, with no zero-point or thermal terms, and with collinear spin and no spin–orbit coupling.", "search": "The learned potential PET-MAD-S 1.6 proposed the structures: it dropped the atom on up to ten spots of each face (or of one, where they're alike) and put it at 16 random places in the sheet, all within 2.5 Å of the cell's middle, and relaxed 10 ways through, of which 2 had their minima relaxed in DFT. The minima and tops given here were then relaxed in r²SCAN+rVV10, with every atom free and the cell fixed, the tops by a climbing elastic band. The atom was also dropped on any of the usual sites that those lacked in r²SCAN+rVV10 itself. The path is the lowest over all those hops, which may be joined through copies by symmetry. Hops that looked far lower than the highest weren't climbed. No path was tried on which the atom stays behind in place of one of the sheet's, so a lower route may exist.", "lab_check": "The barriers are unchecked, as we found no measured one for a metal's passage through a known opening. Against related measurements, mostly on supported sheets or bulk crystals, r²SCAN+rVV10 missed two of our marks. Taking a top under the free atom's energy plus 0.3 eV as passable, it gave 4 of 5 reported outcomes (3 of them inferred with DFT's help), but not the only one that was blocked, Au at bilayer silica. For K on graphene it gave a binding 46% (0.46 eV) stronger, and a height just over 7% lower, than those on graphite, against marks of 25% and 7%. It met our marks on 6 bond lengths in graphene's holes (1.2% off on average; 4 are EXAFS fits of N-doped carbon powders) and on adatoms' sites and magnetism (5 of 6 right, but not Co's site).", "known_errors": "The search can miss a lower path or minimum. A second one, with other random starts and twice the effort, moved 5 of 58 random cases' barriers by over 0.1 eV: one down by 0.4 eV (53%), and four up by 8 to 14%. Another learned potential led DFT to a barrier over 0.1 eV lower in 2 of 27 (by 4 to 5%), and to such a deeper minimum in 1 of 28 (by 7% of its binding). Cells about twice as large moved 10 barriers by 0.05 eV on average (1.5% of their mean, but 45% of the smallest), and their binding energies by up to 7%, though the cases that depend most on the k-mesh weren't among them. In 4 cases VASP, on the same structures, differed by up to 0.02 eV in the barrier (at most 8%) and up to 0.13 eV in the binding energy (29% of that one).", "definitions": "A minimum counts if the guest has pulled none of the sheet's atoms from its place, or else only where no other was found. A landing is the lowest such one that an atom dropped from that side relaxed into, which can lie within the sheet, or at which the proposed paths stopped at over 2.2 Å from the middle on that side, if the way from there has the same top. A barrier is the path's top over that landing, so it leaves out the energy to get away again afterwards. The binding energy is the free atom's and the empty sheet's, less that of the deepest minimum that counts, which needn't lie on the path. A height is over the sheet's middle plane, as that lies about the atom. The solid metal is fcc Ni.", "empty_sheet": {"cell": "W27Se54", "unstrained_lattice_constant_A": 3.299, "faces_are_alike": true, "widest_straight_channel_radius_to_the_nuclei_A": 1.94, "cell_moment_muB": {"r²SCAN+rVV10": 0.0, "HSE06+rVV10": 0.0, "rev-vdW-DF2": 0.0, "RPBE": 0.0}, "highest_filled_and_lowest_empty_level_from_the_upper_vacuum_eV": {"r²SCAN+rVV10": [-5.44, -3.98], "HSE06+rVV10": [-5.65, -3.86]}}, "free_atom_moment_muB": {"r²SCAN+rVV10": 2.0, "HSE06+rVV10": 2.0, "rev-vdW-DF2": 2.0, "RPBE": 2.0}, "energies": {"barrier_from_above_eV": {"r²SCAN+rVV10": 1.1, "HSE06+rVV10": 1.07, "rev-vdW-DF2": 1.04, "RPBE": 1.08}, "binding_energy_eV": {"r²SCAN+rVV10": 2.97, "HSE06+rVV10": 2.09, "rev-vdW-DF2": 3.02, "RPBE": 2.04}, "top_over_the_free_atom_eV": {"r²SCAN+rVV10": -1.86, "HSE06+rVV10": -1.03, "rev-vdW-DF2": -1.98, "RPBE": -0.96}, "deepest_minimum_over_the_solid_metal_eV": {"r²SCAN+rVV10": 1.88}, "top_over_the_solid_metal_eV": {"r²SCAN+rVV10": 2.99}}, "agreement": {"barrier_from_above": "The 4 functionals span 0.06 eV (5% of r²SCAN+rVV10's value), and agree on the sign.", "binding_energy": "The 4 functionals span 0.98 eV (33% of r²SCAN+rVV10's value), and agree on the sign.", "top_over_the_free_atom": "The 4 functionals span 1.02 eV (55% of r²SCAN+rVV10's value), and agree on the sign."}, "rates": {"about": "log₁₀ of the passages a second of an atom at the upper landing, by Arrhenius's law with an assumed, and not calculated, attempt frequency of 10¹³ per second. It leaves out getting away on the far side, and the atom's leaving by easier ways.", "at_100_C": {"r²SCAN+rVV10": -1.9, "HSE06+rVV10": -1.5, "rev-vdW-DF2": -1.0, "RPBE": -1.6, "spread_in_decades": 0.8}, "at_400_C": {"r²SCAN+rVV10": 4.8, "HSE06+rVV10": 5.0, "rev-vdW-DF2": 5.2, "RPBE": 4.9, "spread_in_decades": 0.4}}, "landing_from_above": {"height_A": 0.86, "nearest_neighbours_A": {"Se": [2.29, 2.29, 2.29], "W": [2.33, 2.33, 2.33]}, "guest_hirshfeld_moment_muB": 0.0, "guest_bader_charge_e": -0.11, "largest_move_of_a_sheet_atom_A": 0.25, "cell_moment_muB": {"r²SCAN+rVV10": 0.0, "HSE06+rVV10": 0.0, "rev-vdW-DF2": 0.0, "RPBE": 0.0}, "highest_filled_and_lowest_empty_level_from_the_upper_vacuum_eV": {"r²SCAN+rVV10": [-5.4, -4.02], "HSE06+rVV10": [-5.61, -3.89]}}, "top_of_the_path": {"height_A": -0.0, "nearest_neighbours_A": {"W": [2.28, 2.28, 2.28], "Se": [2.54, 2.54, 2.54, 2.54, 2.54, 2.54]}, "guest_hirshfeld_moment_muB": 0.0, "guest_bader_charge_e": -0.02, "largest_move_of_a_sheet_atom_A": 0.34, "cell_moment_muB": {"r²SCAN+rVV10": 0.0, "HSE06+rVV10": 0.0, "rev-vdW-DF2": 0.0, "RPBE": 0.0}, "highest_filled_and_lowest_empty_level_from_the_upper_vacuum_eV": {"r²SCAN+rVV10": [-4.85, -4.13], "HSE06+rVV10": [-5.13, -4.0]}, "energy_of_bending_the_sheet_alone_eV": 2.04}, "path": {"about": "From above to below, in r²SCAN+rVV10, without the finer mesh. Energies count from the landing from above, and the images' include the smearing's entropy.", "steps": [{"minimum_eV": 0.0, "height_A": 0.86, "nearest_neighbours_A": {"Se": [2.29, 2.29, 2.29], "W": [2.33, 2.33, 2.33]}}, {"hop": "climbed", "top_eV": 1.15, "images_height_A": [0.86, 0.65, -0.0, -0.65, -0.86], "images_eV": [0.0, 0.17, 1.15, 0.17, 0.0], "images_cell_moment_muB": [0, 0, 0, 0, 0]}, {"minimum_eV": 0.0, "height_A": -0.86, "nearest_neighbours_A": {"Se": [2.29, 2.29, 2.29], "W": [2.33, 2.33, 2.33]}}], "higher_paths_tops_eV": [2.23]}, "structures": {"about": "Cartesian positions in Å, from r²SCAN+rVV10, of the guest and of 24 of the sheet's atoms about its way.", "cell": [[15.143, 8.743, 0.0], [-15.143, 8.743, 0.0], [0.0, 0.0, 17.0]], "empty": ["W 5.05 -0.97 0.00", "W 3.37 1.94 0.00", "W 0.00 1.94 0.00", "Se 1.68 0.97 1.64", "Se 1.68 0.97 -1.64", "W -1.68 4.86 0.00", "Se 0.00 3.89 1.64", "Se 0.00 3.89 -1.64", "W 1.68 4.86 0.00", "W -3.36 -3.89 0.00", "Se -1.68 -4.86 1.64", "W 0.00 -3.89 0.00", "W -1.68 -0.97 0.00", "Se 0.00 -1.94 1.64", "Se 0.00 -1.94 -1.64", "W 3.36 -3.89 0.00", "W 1.68 -0.97 0.00", "Se 3.37 -1.94 1.64", "Se 3.37 -1.94 -1.64", "Se -3.37 -1.94 1.64", "Se -3.37 -1.94 -1.64", "W -3.37 1.94 0.00", "Se -1.68 0.97 1.64", "Se -1.68 0.97 -1.64"], "landing_from_above": ["Ni 0.00 0.00 0.98", "W 5.07 -0.99 0.00", "W 3.41 1.97 0.03", "W 0.00 2.16 0.12", "Se 1.84 1.06 1.81", "Se 1.67 0.96 -1.48", "W -1.67 4.89 0.00", "Se 0.00 4.05 1.72", "Se 0.00 3.94 -1.67", "W 1.67 4.89 0.00", "W -3.40 -3.89 0.00", "Se -1.71 -4.90 1.64", "W 0.00 -3.94 0.03", "W -1.87 -1.08 0.12", "Se 0.00 -2.13 1.81", "Se 0.00 -1.93 -1.48", "W 3.40 -3.89 0.00", "W 1.87 -1.08 0.12", "Se 3.51 -2.02 1.72", "Se 3.41 -1.97 -1.67", "Se -3.51 -2.02 1.72", "Se -3.41 -1.97 -1.67", "W -3.41 1.97 0.03", "Se -1.84 1.06 1.81", "Se -1.67 0.96 -1.48"], "top_of_the_path": ["Ni 0.00 0.00 0.00", "W 5.09 -1.01 0.00", "W 3.41 1.97 0.00", "W 0.00 2.28 0.00", "Se 1.71 0.99 1.60", "Se 1.71 0.99 -1.60", "W -1.67 4.92 0.00", "Se 0.00 4.05 1.72", "Se 0.00 4.05 -1.72", "W 1.67 4.92 0.00", "W -3.42 -3.90 0.00", "Se -1.70 -4.86 1.64", "W 0.00 -3.93 0.00", "W -1.97 -1.14 0.00", "Se 0.00 -1.98 1.60", "Se 0.00 -1.98 -1.60", "W 3.42 -3.90 0.00", "W 1.97 -1.14 0.00", "Se 3.51 -2.03 1.72", "Se 3.51 -2.03 -1.72", "Se -3.51 -2.03 1.72", "Se -3.51 -2.03 -1.72", "W -3.41 1.97 0.00", "Se -1.71 0.99 1.60", "Se -1.71 0.99 -1.60"]}, "run_times": ["relaxation with r²SCAN+rVV10 in our DFT code (3 atoms): 8 s on 8 vCPUs (AMD EPYC).", "starting structures, relaxed by the learned potential PET-MAD-S 1.6 (81 atoms): 60 s on 4 vCPUs (AMD EPYC).", "r²SCAN+rVV10 relaxations in our DFT code, with searches for lower electronic states, 8 runs (81 to 82 atoms): 211 to 3,177 s each on 16 vCPUs (AMD EPYC, AMD EPYC 9755, Intel Xeon).", "a search for resting places and paths, by the learned potential PET-MAD-S 1.6 (82 atoms): 564 s on 8 vCPUs (AMD EPYC).", "r²SCAN+rVV10 climbing elastic band in our DFT code, with a search for lower electronic states at its top, 3 runs (82 atoms): 615 to 2,230 s each on 16 vCPUs (Intel Xeon).", "single points in our DFT code, with searches for lower electronic states, by r²SCAN+rVV10, rev-vdW-DF2, RPBE, 4 runs (1 to 82 atoms): 107 to 3,149 s each on 16 vCPUs (AMD EPYC, AMD EPYC 9755, Intel Xeon).", "HSE06+rVV10 single point in our DFT code, started from r²SCAN+rVV10's, with searches for lower electronic states, 3 runs (81 to 82 atoms): 48 to 95 s each on one H100.", "single points in our DFT code, with searches for lower electronic states, by r²SCAN+rVV10 (81 atoms): 1,158 s on 16 vCPUs (Intel Xeon).", "HSE06+rVV10 single point in our DFT code, started from r²SCAN+rVV10's, with searches for lower electronic states (1 atoms): 30 s on one H200.", "r²SCAN+rVV10 relaxation of the solid metal in our DFT code (1 atoms): 8 s on 8 vCPUs (AMD EPYC)."]}